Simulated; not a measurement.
{"molecule": "Rh(NH2)2", "what": "The cross section and rate for the ionisation of diamidorhodium by electrons, with its polarisability, in the gas", "formula": "H4N2Rh", "ligands": {"NH2": "amido"}, "about": "Each species is calculated as one molecule in vacuum, in its lowest form found. Molecules are chosen to fill series, and some have never been made.", "series": ["The ions of M(NH2)2, in the gas", "The ions of Rh(NH2)X, in the gas", "The ions of RhX2, in the gas", "The ions of RhF₂₋ₙ(NH2)ₙ, in the gas", "The ions of RhCl₂₋ₙ(NH2)ₙ, in the gas", "The ions of Rh(NH2)ₙ, in the gas"], "method": {"structure": "The lowest form found of the neutral, a doublet, from starts that the learned potential OrbMol-v2 proposed. It was relaxed in ωB97X-D3(BJ), in PySCF.", "cross_section": "The binary-encounter-Bethe (BEB) model of Kim and Rudd (Phys. Rev. A 50, 3954), a formula with no fitted constant, on the binding and kinetic energies of Hartree–Fock orbitals from PySCF 2.15.1. Those are in def2-TZVP. The level with the largest share (72%) of the orbital that ωB97X-D3(BJ)'s ion lacks is moved to ωB97M-V's vertical ionisation energy, as is any that lies above that, and the others keep Hartree–Fock's energies, which are often too deep. The rates depend strongly on those levels, so they're rougher than the peak. It's the total over all the ions that a collision gives, but leaves out excitation followed by autoionisation. Orbitals of like energies are listed together. Atoms beyond Ne have that basis uncontracted, and SBKJC core potentials, after Huo and Kim (Chem. Phys. Lett. 319, 576). Ionisation from those cores is left out.", "on_G₀W₀'s_levels": "The same sum, on ωB97X-D3(BJ)'s orbitals in that basis, with their binding energies from PySCF's G₀W₀ (density-fitted, by analytic continuation), and with no level moved. Each estimates a band of the photoelectron spectrum, without spin–orbit coupling, though beyond about 20 eV a real band often breaks up into satellites. Levels that DFT puts deeper than 40 eV only keep DFT's energies, and are marked so. A level's make-up is Löwdin's, in the free atoms' orbitals. Each spin has levels of its own, which only roughly stand for the ion's multiplets.", "dipole_and_polarisability": "ωB97M-V without its VV10 term, in PySCF, with all electrons in x2c-TZVPPall and diffuse functions. The polarisability is the electronic part alone, from the dipole in small static fields."}, "checks_against_measurements": ["On 1 measured peak cross section of a transition metal's compound, BEB on Hartree–Fock's levels is off by 0.30 Å² (2.0%), but that is too few to judge. BEB on G₀W₀'s levels is off by 9.7%.", "The rates, and the cross sections away from the peak, aren't checked.", "On 23 measured first photoelectron bands of transition metals' compounds (mostly closed shells), G₀W₀ is off by a mean of 0.25 eV (2.6%) and at most 0.7 eV, which passes the limit of 5% that was set beforehand. Their deeper levels aren't checked.", "On 16 measured polarisabilities (of hydrides, halides, three metallocenes and OsO4), ωB97M-V is off by a mean of 0.31 Å³ (3.6%), which passes the limit of 6% that was set beforehand, as do its trends. It had no case like this one, so this counts as unchecked."], "doubts": ["Some of these results are doubtful; see the notes after them."], "vertical_ionisation_energy_eV": {"ωB97M-V": 7.97, "PBE0-D3(BJ)": 7.81, "r²SCAN-D4": 7.67, "B2GP-PLYP-D3(BJ)": 8.47, "CCSD(T)": 7.88}, "Hartree–Fock_orbitals_[binding_eV,kinetic_eV,electrons]": [[9.1, 47.6, 1, "moved to the ionisation energy"], [9.7, 55.3, 1], [9.9, 44.0, 1], [11.3, 76.7, 1], [11.4, 41.9, 2], [11.5, 54.5, 1], [11.7, 76.5, 1], [12.1, 75.6, 2], [12.7, 73.2, 1], [13.7, 49.0, 2], [16.3, 47.5, 1], [17.0, 52.4, 1], [17.1, 35.5, 2], [17.6, 38.0, 2], [29.6, 50.8, 3], [30.0, 50.8, 1], [63.8, 65.3, 3], [65.4, 64.9, 2], [66.3, 65.4, 1], [102.3, 43.4, 2], [422.6, 602.0, 4]], "BEB_cross_section_Å²": {"8 eV": 0.00223, "10 eV": 0.202, "12 eV": 0.679, "15 eV": 1.96, "20 eV": 4.15, "30 eV": 7.26, "50 eV": 9.92, "70 eV": 10.6, "100 eV": 10.5, "200 eV": 8.65, "500 eV": 5.26, "1000 eV": 3.23}, "its_peak": {"eV": 80, "Å²": 10.7}, "BEB_rate_coefficient_for_Maxwellian_electrons_m³_per_s": {"kT = 2 eV": {"value": 3.9e-16, "with_the_methods'_highest_and_lowest_ionisation_energies": [3.4e-16, 4.3e-16]}, "kT = 3 eV": {"value": 2.7e-15, "with_the_methods'_highest_and_lowest_ionisation_energies": [2.5e-15, 2.9e-15]}, "kT = 5 eV": {"value": 1.6e-14, "with_the_methods'_highest_and_lowest_ionisation_energies": [1.5e-14, 1.6e-14]}, "kT = 10 eV": {"value": 7.6e-14, "with_the_methods'_highest_and_lowest_ionisation_energies": [7.4e-14, 7.7e-14]}}, "on_G₀W₀'s_levels": {"G₀W₀_levels_[binding_eV,kinetic_eV,electrons,make-up]": [[7.9, 64.2, 1, "62% Rh 4d, 35% N 2p"], [8.0, 53.1, 1, "42% Rh 4d, 30% N 2p"], [8.3, 74.1, 1, "99% Rh 4d"], [8.6, 56.0, 1, "54% Rh 4d, 36% N 2p"], [8.9, 74.3, 2, "95% Rh 4d"], [9.1, 74.9, 1, "91% Rh 4d"], [9.8, 49.5, 1, "64% N 2p, 34% Rh 4d"], [9.9, 55.0, 1, "51% Rh 4d, 48% N 2p"], [10.6, 44.6, 2, "78% N 2p"], [12.7, 52.8, 2, "66% N 2p, 24% Rh 4d"], [14.6, 46.9, 1, "63% N 2p, 24% Rh 4d"], [14.9, 50.4, 1, "55% N 2p, 33% Rh 4d"], [16.2, 36.8, 4, "63% N 2p, 30% H 1s"], [25.9, 51.8, 4, "63% N 2s, 30% H 1s"], [55.8, 65.5, 4, "100% Rh 4p", "DFT's"], [57.1, 65.1, 2, "98% Rh 4p", "DFT's"], [89.6, 43.9, 2, "98% Rh 4s", "DFT's"], [391.9, 601.5, 4, "100% N 1s", "DFT's"]], "BEB_cross_section_Å²": {"8 eV": 0.0055, "10 eV": 0.654, "12 eV": 1.81, "15 eV": 3.58, "20 eV": 6.35, "30 eV": 9.91, "50 eV": 12.7, "70 eV": 13.3, "100 eV": 13.0, "200 eV": 10.6, "500 eV": 6.32, "1000 eV": 3.86}, "its_peak": {"eV": 74, "Å²": 13.4}, "BEB_rate_coefficient_for_Maxwellian_electrons_m³_per_s": {"kT = 2 eV": 8.7e-16, "kT = 3 eV": 5.2e-15, "kT = 5 eV": 2.6e-14, "kT = 10 eV": 1.1e-13}, "agreement": "Its first level, at 7.94 eV, is 1% below ωB97M-V's vertical ionisation energy without its spin–orbit shift. Its peak is 25% above that on Hartree–Fock's levels, and its rate at kT = 3 eV is 92% above theirs."}, "in_ωB97M-V": {"dipole_moment_D": 1.42, "mean_polarisability_Å³": 9.17}, "atoms_in_ωB97X-D3(BJ)_Å": "Rh 0.000 0.000 0.000; N -1.565 -0.984 -0.282; H -2.433 -0.530 -0.544; H -1.780 -1.804 0.274; N 0.851 1.188 1.167; H 1.205 0.881 2.066; H 0.554 2.154 1.245", "notes_on_the_results": {"doubts": ["In ωB97M-V, Rh(NH2)2⁺ at the neutral's structure is a mixture of spins (⟨S²⟩ is 0.45, against 0.00 for a pure singlet), and no energy is corrected for that.", "In B2GP-PLYP-D3(BJ), Rh(NH2)2⁺ at the neutral's structure slid away from the electronic state that it started in."]}, "run_times": ["ωB97X-D3(BJ) relaxations of a neutral species, with its vibrations, and its single points in four functionals and with spin–orbit coupling, and its ions at that structure, its Hartree–Fock orbitals and its dipole in small fields, in PySCF (7 atoms): 1,382 s on 4 vCPUs (Intel Xeon).", "ωB97X-D3(BJ) single points of a neutral and its cation, with the neutral's Hartree–Fock orbitals and G0W0 levels, in PySCF (7 atoms): 38 s on 4 vCPUs (AMD EPYC)."]}